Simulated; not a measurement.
{"formula": "Ac(SO4)F", "space_group": "C2/m", "property": "spin–orbit splittings at the band edges", "method": {"name": "r²SCAN with spin–orbit coupling", "program": "dft", "known_error": "In our tests on 11 semiconductors with no atom heavier than tellurium, r²SCAN's split-off energies were typically 5% under the measured ones (in Carrier and Wei, arXiv:cond-mat/0403409), while its gaps are usually too narrow, and its spin splittings have had only one test against measurement (Sakano et al., arXiv:1205.3005)."}, "notes": ["The bands, and so the gap, were made self-consistent with spin–orbit coupling, with no atom moved.", "The crystal has an inversion, which with time reversal keeps every level twofold, so no band's spins are split.", "The remaining notes are on the crystal's structure and ground state.", "The gap in r²SCAN is typically 20 to 30% too narrow, by our tests."], "caution": "The crystal's structure or ground state is in some doubt; see the notes after the results.", "structure": {"cell": {"a": 9.571, "b": 7.509, "c": 6.842, "beta": 104.27}, "sites": [["Ac", "4i", 0.212, 0, 0.1465], ["S", "4i", 0.3547, 0, 0.7381], ["O", "4i", 0.2662, 0, 0.5309], ["O", "4i", 0.492, 0, 0.2559], ["O", "8j", 0.182, 0.3418, 0.1505], ["F", "4i", 0.0316, 0, 0.8248]], "relaxed_in": "r²SCAN", "starting_structure": "a calculated one from the Alexandria database"}, "values": {"r²SCAN_gap_without_the_coupling_eV": 6.42, "r²SCAN_gap_with_the_coupling_eV": 6.43, "valence_top_at": "Γ", "conduction_bottom_at": "Γ", "valence_spin_splitting_meV": 0, "valence_spin_splitting_coefficient_α_eV_Å": 0, "conduction_spin_splitting_meV": 0, "conduction_spin_splitting_coefficient_α_eV_Å": 0}, "ground_state": {"method": "r²SCAN", "program": "dft", "energy_above_hull_meV_per_atom": 42, "magnetic_order": "none"}, "notes_on_the_results": {"notes": ["Without the coupling, neither edge is a threefold level that lies clear of the other bands, so no split-off energy is given.", "The remaining notes are on the crystal's structure and ground state.", "Another structure of this formula, one built by analogy with a form of GdSO₄F, in space group Pnma, lies 20 meV per atom below the crystal."]}, "run_times": {"this_property": ["r²SCAN+SOC single point with band energies (14 atoms, 45 k-points, with a search for the band edges over many further k-points): 2.5 min on 16 vCPUs (Intel Xeon)."]}}